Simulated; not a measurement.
{"formula": "CsBa2YBr8", "space_group": "P2/m", "property": "refractive index and optical absorption", "method": {"name": "r²SCAN+rVV10 by independent particles, moved to HSE06's gap, without excitons, local fields, phonons or spin–orbit coupling", "program": "dft", "known_error": "In our tests on 54 crystals with direct gaps over 1.2 eV, it missed the refractive index measured below the gap by 3% on average, while Abbe numbers were about a quarter too high, and absorption near the edge was often only half the measured."}, "notes": ["The onsets rest on HSE06's gap, which is too narrow in such halides, and leave out excitons, which lower a real edge and so take back part of that error. In our tests on five, that gap lay from 1.5 eV under the measured edge of absorption to 0.3 above it.", "Coordinates of k are in the reciprocal axes of the conventional cell.", "The remaining notes are on the crystal's structure and ground state.", "The gap of a halide in r²SCAN+rVV10 is typically 25 to 35% too narrow, by our tests."], "caution": "Some of these results are doubtful; see the notes after them.", "structure": {"cell": {"a": 7.554, "b": 10.32, "c": 6.026, "beta": 106.23}, "sites": [["Cs", "1a", 0, 0, 0], ["Ba", "2l", 0.5, 0.2501, 0.5], ["Y", "1b", 0, 0.5, 0], ["Br", "2m", 0.2779, 0, 0.5846], ["Br", "2n", 0.2238, 0.5, 0.456], ["Br", "4o", 0.2415, 0.2982, 0.9562]], "relaxed_in": "r²SCAN+rVV10", "starting_structure": "a calculated one from the Alexandria database"}, "values": {"refractive_index_at_long_wavelengths": 1.79, "electronic_permittivity": 3.2, "refractive_index_at_589_nm": 1.82, "refractive_index_at_589_nm_by_polarisation": {"at 21° from c": 1.81, "at 37° from a": 1.82, "along b": 1.84}, "birefringence_at_long_wavelengths": 0.032, "birefringence_at_589_nm": 0.033, "abbe_number": 32, "onset_of_direct_absorption_at_1_per_μm_eV": 5.27, "onset_above_band_gap_eV": 0.44, "onset_of_direct_absorption_at_10_per_μm_eV": 5.52, "direct_absorption_at_589_nm_per_μm": 0, "efficiency_of_an_ideal_solar_cell_0.5_μm_thick_by_direct_absorption_percent": 0.0}, "ground_state": {"method": "r²SCAN+rVV10", "program": "dft", "energy_above_hull_meV_per_atom": 93, "magnetic_order": "none"}, "notes_on_the_results": {"notes": ["Every transition is moved up by 0.80 eV, which makes the least direct gap 5.08 eV, as in HSE06. The band gap in HSE06 is 4.82 eV, and without phonons nothing is absorbed between the two.", "The transition across r²SCAN+rVV10's least direct gap, at a point near k = (0.05, 0.47, −0.43), is weak: its Kane energy 2|p|²/m is 0.04 eV, as a mean over polarisations. The first transition at that point whose mean Kane energy is 1 eV or more lies 0.63 eV higher.", "Some polarisation reaches 1 per μm at 5.11 eV, and at 5.29 eV all of them do, a spread of 0.18 eV. The first polarisation lies at 21° from a and the last at 30° from a, 51° apart. In between, the strongest absorption falls back to 1.3 per μm, at 5.28 eV.", "Up to 12 eV, the mean ε₂, smoothed by 0.1 eV, has a peak of 4.3 at 7.9 eV.", "Spin–orbit coupling, which is left out, narrows the band gap by 0.05 eV, and may move the onsets by as much.", "The remaining notes are on the crystal's structure and ground state.", "The crystal's relaxation moved far from the starting structure."]}, "run_times": {"this_property": ["HSE06 single point with band energies (12 atoms, 12 k-points, bands at 7 k-points): 20 s on 16 vCPUs (Intel Xeon).", "r²SCAN+rVV10 single point with independent-particle optics (12 atoms, 40 k-points, 139 bands, k·p interpolation between the k-points): 84 s on 4 vCPUs (Intel Xeon).", "r²SCAN+rVV10 single point with independent-particle optics (12 atoms, 40 k-points, 1 k-point for the optics, 51 empty bands): 37 s on 4 vCPUs (Intel Xeon).", "Together these used 13 vCPU-minutes."]}}